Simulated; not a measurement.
{"formula": "C22H14BrN3", "space_group": "Cc", "property": "effective masses", "method": {"name": "r²SCAN+rVV10 without spin–orbit coupling or phonons, as the bare bands' conductivity masses, averaged over each edge's carriers at 300 K", "program": "The DFT code and BoltzTraP2 26.3.1"}, "notes": ["A carrier's mass is the harmonic mean over directions.", "The distance to the next band is the least at one k-point, among the states within 0.1 eV of the edge.", "A density-of-states mass gives the effective density of states at 300 K, and can lie under the conductivity mass where a band isn't parabolic.", "Values are capped at 50 mₑ. A heavier mass is only rough, and the interpolation's noise can make it far too light.", "Coordinates of k are in the reciprocal axes of the conventional cell.", "The remaining notes are on the crystal's structure and ground state.", "In a crystal of molecules, the gap in r²SCAN+rVV10 was typically 35 to 45% narrower than by G₀W₀ in our tests."], "values": {"electron_mass_mₑ": 36, "electron_masses_by_direction_mₑ": {"at 19° from [101]": 17, "along b": "over 50", "along [10−1]": "over 50"}, "electron_density_of_states_mass_mₑ": 18, "effective_density_of_conduction_states_at_300_K_per_cm3": 1.9e+21, "conduction_bottom_at": "near k = (0.4, 0, −0.67)", "distance_to_the_next_conduction_band_eV": 0.0, "hole_mass_mₑ": 16, "hole_masses_by_direction_mₑ": {"along c": 6.4, "along b": "over 50", "normal to the bc plane": "over 50"}, "hole_density_of_states_mass_mₑ": 8.5, "effective_density_of_valence_states_at_300_K_per_cm3": 6.2e+20, "valence_top_at": "zone-boundary point k = (0, 1, 0)", "distance_to_the_next_valence_band_eV": 0.0}, "structure": {"cell": {"a": 13.054, "b": 16.167, "c": 9.655, "beta": 125.07}, "sites": [["C", "4a", 0, 0.0074, 0], ["C", "4a", -0.0013, 0.0787, 0.5198], ["C", "4a", 0.0254, 0.3747, 0.7669], ["C", "4a", 0.0454, 0.4587, 0.7609], ["C", "4a", 0.0786, 0.1102, 0.2309], ["C", "4a", 0.0991, 0.3323, 0.919], ["C", "4a", 0.0978, 0.1185, 0.6678], ["C", "4a", 0.1043, 0.054, 0.1447], ["C", "4a", 0.1361, 0.4999, 0.4069], ["C", "4a", 0.1744, 0.1493, 0.3768], ["C", "4a", 0.1901, 0.3731, 0.0667], ["C", "4a", 0.1986, 0.3614, 0.6306], ["C", "4a", 0.2081, 0.459, 0.063], ["C", "4a", 0.2286, 0.0379, 0.2061], ["C", "4a", 0.2723, 0.327, 0.2295], ["C", "4a", 0.2971, 0.1309, 0.4365], ["C", "4a", 0.299, 0.4131, 0.7472], ["C", "4a", 0.3036, 0.4989, 0.7216], ["C", "4a", 0.3256, 0.0759, 0.353], ["C", "4a", 0.4041, 0.3621, 0.3246], ["C", "4a", 0.3959, 0.3724, 0.8969], ["C", "4a", 0.4031, 0.4537, 0.3525], ["H", "4a", -0.0178, 0.1224, 0.1848], ["H", "4a", 0.0879, 0.2662, 0.9239], ["H", "4a", 0.152, 0.4352, 0.397], ["H", "4a", 0.1541, 0.193, 0.4429], ["H", "4a", 0.2503, -0.0051, 0.1402], ["H", "4a", 0.236, 0.3324, 0.3076], ["H", "4a", 0.272, 0.2611, 0.2039], ["H", "4a", 0.3156, 0.2568, 0.8382], ["H", "4a", 0.4218, 0.063, 0.4008], ["H", "4a", 0.4414, 0.3511, 0.2493], ["H", "4a", 0.4658, 0.33, 0.4443], ["H", "4a", 0.4531, 0.1574, 0.1531], ["H", "4a", 0.471, 0.2599, 0.0013], ["H", "4a", 0.4909, -0.0082, 0.642], ["N", "4a", 0.1223, 0.3126, 0.5464], ["N", "4a", 0.1774, 0.1546, 0.7846], ["N", "4a", 0.3899, 0.2915, 0.9251], ["Br", "4a", 0.429, 0.1812, 0.6403]], "relaxed_in": "r²SCAN+rVV10", "starting_structure": "a measured one from the Crystallography Open Database"}, "ground_state": {"method": "r²SCAN+rVV10", "program": "dft", "energy_above_hull_meV_per_atom": 248, "magnetic_order": "none"}, "notes_on_the_results": {"notes": ["Electrons, whose edge lies at a point near k = (0.4, 0, −0.67): 16.7 mₑ at 19° from [101], 60 along b and 150 along [10−1], with a harmonic mean of 36.1. Their density-of-states mass, with all bands and valleys, is 17.8 mₑ. At the edge's own wavevector, the next band lies 0.02 eV higher. Among the states within 0.1 eV of the edge, that vertical distance falls to zero.", "Holes, whose edge lies at the zone-boundary point k = (0, 1, 0): 6.38 mₑ along c, 57 along b and 78 normal to the bc plane, with a harmonic mean of 16.0. Their density-of-states mass, with all bands and valleys, is 8.49 mₑ. At the edge's own wavevector, the next band lies 0.17 eV lower. Among the states within 0.1 eV of the edge, that vertical distance falls to zero.", "The interpolation failed our checks on a uniform k-mesh of 75 points, so these masses are from one of 168, with any finer points near the band edges."], "on_the_method": {"known_error": "We have no test on crystals of molecules or on bands as narrow as its electrons' and holes', whose masses depend strongly on the functional, and whose real carriers often hop as small polarons."}}, "run_times": {"this_property": ["r²SCAN+rVV10 single point with band energies, 11 runs (80 atoms, 12 k-points): from 11 s (bands at 1 k-point) to 3.7 min (bands at 320 k-points) on 16 vCPUs, summing to 16 min.", "BoltzTraP2, band interpolation and Boltzmann transport, 2 runs (80 atoms, 4 bands): 4 s (108 irreducible k-points) and 4 s (542 irreducible k-points) on 4 vCPUs (AMD EPYC).", "Together these used 4.4 vCPU-hours."]}}